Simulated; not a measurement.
{"formula": "MgTe", "space_group": "P6_3mc", "property": "the band gap in LAK, TASK, mTASK or HLE17, semilocal stand-ins for a hybrid", "method": {"name": "a meta-GGA made for gaps, starting from the crystal as relaxed in r²SCAN+rVV10", "program": "VASP 6.6.1", "settings": {"functional": "TASK"}, "run_in": "TASK", "in_general": "Each meta-GGA is self-consistent on the ground state's structure and magnetic order, without spin–orbit coupling. In our tests against measured gaps, mean errors for s–p semiconductors and wide-gap insulators were: TASK +0.1 and −0.5 eV, mTASK +0.4 and +0.5, LAK −0.2 and −2.4, HLE17 −0.3 and −1.7, and r²SCAN −0.6 and −2.5. All were low for oxides with empty d shells, and TASK averaged −0.7 in oxides and fluorides. VASP gives the levels, and our own scripts find the band edges. Any check in GPAW calls Libxc through a wrapper of our own for LAK and HLE17, and makes some of its PAW files afresh."}, "structure": {"cell": {"a": 4.559, "c": 7.426}, "sites": [["Mg", "2b", "1/3", "2/3", 0], ["Te", "2b", "1/3", "2/3", 0.3762]], "relaxed_in": "r²SCAN+rVV10", "starting_structure": "a measured one from the Crystallography Open Database"}, "values": {"band_gap_in_TASK_in_eV": 4.85, "excess_of_the_least_direct_gap_over_the_band_gap_in_TASK_in_eV": 0.01}, "notes_on_the_results": {"notes": ["Band gap in TASK, by VASP, on the structure that r²SCAN+rVV10 gave: 4.85 eV, indirect, from Γ to a point near k = (0.5, 0, 0.33). The least direct gap is 4.86 eV, at Γ. Here k is in the reciprocal axes of the conventional cell.", "Band gap in r²SCAN+rVV10 itself, by our DFT code in the ground state: 3.16 eV, direct, at Γ."]}, "run_times": {"this_calculation": ["VASP, TASK ground state and band-edge search (4 atoms, 75 k-points): 59 s on 16 vCPUs (Intel Xeon)."]}}